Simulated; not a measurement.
{"formula": "K3CaNi2F9", "space_group": "P-3m1", "property": "Bader charges", "method": {"name": "r²SCAN+U (U = 2.4 eV on Ni), with Bader's analysis of the density", "program": "our DFT code", "known_error": "In our tests on over 100 crystals, our DFT code's and VASP's mean charges of an element differed by 0.01 e in the median, and by about 0.3 e at most, in perchlorates, where our DFT code's match a calculation with all the electrons."}, "notes": ["A Bader charge is not an oxidation state: in a salt it's usually smaller, and in an alloy it also counts how the atoms share the space.", "Our own script averages the atoms' charges, and gives any maximum of the density on a bond between two like atoms of a non-metal or metalloid to those atoms.", "The remaining notes are on the crystal's structure and ground state.", "In our tests on five chlorides and bromides, the gap in r²SCAN with a U was up to 1.5 eV too narrow. We have tested no fluoride, whose gap may be several eV too narrow.", "r²SCAN+U can choose the wrong magnetic order, or give one to a crystal that really has none."], "values": {"mean_charges_e": {"K": 0.9, "Ca": 1.65, "Ni": 1.49, "F": -0.81}, "mean_basin_volumes_Å3": {"K": 18.6, "Ca": 10.9, "Ni": 8.6, "F": 14.3}}, "structure": {"cell": {"a": 5.836, "c": 7.224}, "sites": [["K", "1a", 0, 0, 0], ["K", "2d", "1/3", "2/3", 0.3167], ["Ca", "1b", 0, 0, 0.5], ["Ni", "2d", "1/3", "2/3", 0.8423], ["F", "3e", 0.5, 0, 0], ["F", "6i", 0.1741, 0.8259, 0.6817]], "relaxed_in": "r²SCAN+U (U = 2.4 eV on Ni)", "starting_structure": "a calculated one from the Alexandria database"}, "ground_state": {"method": "r²SCAN+U", "program": "our DFT code", "energy_above_hull_meV_per_atom": 18, "magnetic_order": "antiferromagnetic"}, "run_times": {"this_property": ["Our DFT code, r²SCAN+U single point with Bader charges (15 atoms, 240 k-points, spin-polarised): 37 s on 16 vCPUs (Intel Xeon)."]}}